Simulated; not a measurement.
{"formula": "LiSi2N3", "space_group": "Cmc2_1", "property": "point defect", "of": {"defect": "Li on Si's site"}, "method": {"name": "DD-RSH-CAM supercell at one k-point, with the atoms held where r²SCAN left them after a search in PBEsol, and corrected for its size", "program": "VASP 6.6.1, with our DFT code for the band gap and the permittivities, and pydefect 0.10.1 for the correction"}, "notes": ["Charges from +3 to −3 were calculated, in a supercell of 96 atoms whose images lie 10.6 Å apart. There, at one mean-value k-point, away from Γ, VASP relaxed 33 defect structures with PBEsol, and then, with r²SCAN, the best at each charge that the defect held. A relaxation stops, often at its first step in the second functional, once it is predicted to gain under 4 meV more in the first or 8 meV in the second, and that gain is counted. One that runs out of steps may have up to 50 meV left. The size correction (after Kumagai and Oba) uses a static permittivity of 7.7 to 9.5 by axis.", "This Li has no valence electron left to give once the defect's charge is −3, so at +3 the further holes are on the host's atoms. Only the nearest neighbours are listed, so longer bonds may be left out.", "The remaining notes are on the crystal's structure and ground state.", "The gap in r²SCAN is typically 20 to 30% too narrow, by our tests."], "caution": "Some of these results are doubtful; see the notes after them.", "structure": {"cell": {"a": 9.206, "b": 5.286, "c": 4.778}, "sites": [["Li", "4a", 0, 0.159, 0], ["Si", "8b", 0.1658, 0.3366, 0.4875], ["N", "4a", 0, 0.2255, 0.5666], ["N", "8b", 0.1981, 0.3606, 0.126]], "relaxed_in": "r²SCAN", "starting_structure": "a calculated one from the Materials Project"}, "values": {"host_band_gap_eV": 7.66, "stable_charges": null, "transition_levels": [{"charges": "+3/-2", "above_valence_band_eV": null, "below_conduction_band_eV": null}, {"charges": "-2/-3", "above_valence_band_eV": 3.78, "below_conduction_band_eV": 3.88}]}, "ground_state": {"method": "r²SCAN", "program": "our DFT code", "energy_above_hull_meV_per_atom": 0, "magnetic_order": "none"}, "notes_on_the_results": {"notes": ["VASP then ran DD-RSH-CAM on five of the defect's structures and on the perfect cell, with the atoms held. Those are the states that were stable in r²SCAN or might become so, and the hybrid hasn't tested any other charge. The valence-band top is the perfect cell's highest level, moved by r²SCAN's step from its k-point to the true top, and the gap of 7.7 eV is DD-RSH-CAM's by our DFT code. DD-RSH-CAM's share of exact exchange falls from 100% at short range to 25% at long range, which is the inverse of the crystal's electronic permittivity, and is half way between at 0.3 Å.", "As the Fermi level rises through the gap, the defect's charge seems to go from +3 to −2, then −3. (+3/−2) isn't settled: at a charge of +2, its electron might trap itself in so polar a crystal, and no distortion that would trap it was calculated. Whatever that state's energy, the charges +3 and +1 cross 1.75 eV above the valence-band top and 5.91 eV below the conduction-band bottom. The charge of +3 may not be stable at all, since the state at a charge of −1 may lie lower. The charge of −2 may not be stable at all, since the state at a charge of +2 may lie lower. (−2/−3) lies 3.78 eV above the valence-band top and 3.88 eV below the conduction-band bottom.", "Counting from the valence-band top, the study from r²SCAN's energies, in HSE06's gap of 6.5 eV, has (+3/−2) unsettled at 0.96 eV; (−2/−3) at 3.35 eV. That puts (−2/−3) 3.15 eV below HSE06's conduction-band bottom. That study's energy at a charge of −2 isn't plain r²SCAN's, whose self-interaction tends to spread a carrier. The trapped hole's energy is taken from its orbital, as calculated in the same structure without that carrier. Not all of that study's levels are settled.", "At a charge of −3, it has 4 N at 1.87 to 1.94 Å, where Si had 4 N at 1.68 to 1.76 Å. At a charge of −2, with one unpaired electron and 79% of the atoms' spin on one N, it has 4 N at 1.90 to 1.97 Å, where Si had 4 N at 1.68 to 1.76 Å. At a charge of +3, it has 4 N at 1.89 to 2.20 Å and 1 Li at 2.27 Å, where Si had 4 N at 1.68 to 1.76 Å (of which 1 N is now 3.35 Å away), and lies 1.7 Å off the site, and one N atom has moved 1.9 Å towards the defect's site, and two N have formed a bond of 1.50 Å.", "At a charge of +1, DD-RSH-CAM leaves a force of 2.5 eV/Å, net of any in the perfect cell, on an atom of a localised state that misses being stable by 0.13 eV, so that state might gain up to some tenths of an eV by relaxing. With self-interaction taken out, the study in r²SCAN traps a hole 3.35 eV from the valence-band top, at a charge of −2. Methods can differ by half an eV or more on such a carrier, even on one structure.", "These further numbers aren't settled. By DD-RSH-CAM's own states, at +3, +1, −2 and −3, (+3/−2) lies 1.68 eV above the valence-band top."], "on_the_method": {"known_error": "This sort of defect wasn't checked systematically, but donors' levels deeper than 0.1 eV were 0.4 eV from measured ones on average, and anion vacancies' 0.2 eV."}}, "run_times": {"this_property": ["Our DFT code, r²SCAN DFPT permittivity and Born charges with their ground state (12 atoms, 96 k-points, further k-points of its own for the field's response): 16 s on 4 vCPUs (Intel Xeon 6975P-C).", "Our DFT code, RPA@r²SCAN dielectric matrix at one q-point with its ground state (12 atoms, 6 k-points, 1,043 empty bands, 150 eV screening cutoff): 21 s on 16 vCPUs (Intel Xeon).", "Our DFT code, DD-RSH-CAM single point (12 atoms, 48 k-points): 19 s on 16 vCPUs (Intel Xeon).", "Our DFT code, DD-RSH-CAM's screened stand-in single point with band energies (12 atoms, 48 k-points, bands at 6 k-points): 48 s on 16 vCPUs (Intel Xeon).", "Our DFT code, r²SCAN single point (12 atoms, 96 k-points): 4 s on 4 vCPUs (Intel Xeon 6975P-C).", "Our DFT code, HSE06 single point with band energies (12 atoms, 48 k-points, bands at 6 k-points): 32 s on 16 vCPUs (AMD EPYC).", "Our DFT code, r²SCAN single point with band energies (12 atoms, 216 k-points, bands at 4 k-points): 13 s on 4 vCPUs (Intel Xeon).", "Our DFT code, r²SCAN DFPT Γ-point phonons, permittivity and Born charges with their ground state (12 atoms, 96 k-points, further k-points of its own for the field's response): 46 s on 4 vCPUs (Intel Xeon 6975P-C).", "pydefect, finite-size charge corrections, 45 runs: 1 to 4 s each on 4 vCPUs, summing to 1.7 min.", "Its runs, timed or not, include those on the perfect crystal, and the semilocal search for the defect's structures."]}}